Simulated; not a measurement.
{"material": "amorphous Ba₀.₉Hf₀.₁O₁.₁ on InAlAs₂", "family": "amorphous insulators on silicon, germanium and other cubic channels", "design": {"channel": "InAlAs2", "host": "Ba", "guest": "Hf", "share": 0.1, "nitrogen": 0}, "what": "one periodic stack of amorphous Ba₀.₉Hf₀.₁O₁.₁ and InAlAs₂(001), with two interfaces", "formula": "Al24Ba53Hf6In24As40O77", "method": "A stack is periodic, with two abrupt interfaces on InAlAs₂(001), and has no native oxide, interlayer, hydrogen or fixed charge. Both of the channel's faces end in Al and In. The insulator has just enough extra anions to take the electrons of the faces' cut bonds. The channel is an unstrained, ordered cell of eight atoms, and not a random alloy. The insulator was melted and quenched between the faces by the learned potential PET-MAD, with every mass set to 25 u, under restraints that keep the channel whole, its back bonds free of anions, the anions apart and the film unpolarised. Then r²SCAN relaxed it for up to about eight steps at one k-point, with the channel's inner planes held, and lined up the two sides by the potentials at their atoms. The insulator's edges are medians over 6 cells of the glass alone, which PET-MAD quenched and r²SCAN relaxed. They are from PBE0 with 1/ε∞ of exact exchange, in one snapshot of PET-MAD's zero-point and 300 K vibrations. The channel's edges are HSE06's at r²SCAN's lattice, with the valence edge raised as spin–orbit coupling raises r²SCAN's. The code is our DFT code, but for the channel's lattice and spin–orbit shift and the glass's ε∞, which are VASP's.", "check_against_measurements": {"summary": "This method failed its check, against internal photoemission from one group on 12 channels and photoemission from seven groups on silicon. Between channels, a change in the insulator's conduction edge over the channel's valence edge was 0.68 eV off (root mean square), where 0.5 was allowed and predicting no change gives 0.70. A change of insulator was 0.69 eV off for electrons, against 0.64, and 0.87 for holes, against 0.92. Without silica, both were about twice as far off as predicting no change. Against internal photoemission, the conduction edges of insulators other than silica lay 0.5 eV too low on silicon, on average, and 0.5 eV too high on germanium. Barriers for holes were 0.7 eV too high on average, and Al₂O₃'s and HfO₂'s on silicon 0.9 to 2.3 eV too high. Nine of the alloy channels weren't compared, SiGe among them. The channel's gap, which the barrier for electrons subtracts, is unchecked, as are the density, the permittivity and the bonds.", "properties": {}}, "caveats": ["The potential feels no long-range field, and it sets where the ions near the interface end up, and so the interface's dipole. Melting eight pairs again in r²SCAN moved their mean barriers by up to 0.7 eV, and the standard errors leave that out.", "A stack has a gap if r²SCAN gives it over 0.3 eV at its one k-point. The others are averaged in, and the mean is unsound if they are the majority.", "By our own rule, a cell is partly crystallised if its cations' strongest Bragg peak is over half a perfect crystal's. Glassy ones have 0.15 to 0.4 of it, and some lie between.", "The hybrid's gaps of these glasses can miss those of real films by about 2 eV either way. Silica's is 9.9 eV against a measured 8.9 (Afanas'ev and Stesmans, 2000)."], "this_stack": {"electron_barrier_ev": 1.057, "hole_barrier_ev": 1.685, "r2scan_gap_at_one_k_point_ev": 1.793}, "mean_of_all_stacks": {"electron_barrier_ev": 1.014, "hole_barrier_ev": 1.727, "percent_with_a_gap": 100.0}, "partly_crystallised": false, "strongest_bragg_peak_of_the_cations": 0.224, "mean_atom_of_the_channel_faces": {"bonds_to_insulator_anions": 2.0, "bonds_to_insulator_cations": 0.0, "bonds_along_the_face": 0.0, "share_with_under_four_bonds": 0.0}, "largest_force_left_ev_angstrom": 0.312, "quench_ps": 14.1, "structure_from_learned_potential": {"lattice_angstrom": [[11.771, 0.0, 0.0], [0.0, 11.771, 0.0], [0.0, 0.0, 40.244]], "sites_fractional": [["Al", 0.999, 0.9835, 0.367], ["In", 0.2791, 0.2602, 0.3609], ["Al", 0.0298, 0.5319, 0.3715], ["In", 0.2397, 0.7485, 0.3646], ["Al", 0.5134, 0.0298, 0.3676], ["In", 0.7371, 0.2328, 0.3643], ["Al", 0.4852, 0.482, 0.3686], ["In", 0.7856, 0.7803, 0.3698], ["As", 0.1152, 0.3783, 0.3328], ["As", 0.3959, 0.1244, 0.3251], ["As", 0.1131, 0.8738, 0.3269], ["As", 0.3921, 0.6303, 0.3318], ["As", 0.6172, 0.3784, 0.3301], ["As", 0.8955, 0.126, 0.3311], ["As", 0.6162, 0.8756, 0.3343], ["As", 0.8943, 0.6316, 0.3321], ["Al", 0.0032, 0.2536, 0.2935], ["In", 0.2505, 0.0004, 0.2917], ["Al", 0.9992, 0.7489, 0.2916], ["In", 0.2521, 0.5034, 0.2941], ["Al", 0.5065, 0.2561, 0.2912], ["In", 0.7516, 0.0011, 0.2944], ["Al", 0.5047, 0.7536, 0.2939], ["In", 0.7555, 0.5057, 0.2942], ["As", 0.1142, 0.125, 0.2559], ["As", 0.3858, 0.375, 0.2559], ["As", 0.1142, 0.625, 0.2559], ["As", 0.3858, 0.875, 0.2559], ["As", 0.6142, 0.125, 0.2559], ["As", 0.8858, 0.375, 0.2559], ["As", 0.6142, 0.625, 0.2559], ["As", 0.8858, 0.875, 0.2559], ["Al", 0.0, 0.0, 0.2194], ["In", 0.25, 0.25, 0.2194], ["Al", 0.0, 0.5, 0.2194], ["In", 0.25, 0.75, 0.2194], ["Al", 0.5, 0.0, 0.2194], ["In", 0.75, 0.25, 0.2194], ["Al", 0.5, 0.5, 0.2194], ["In", 0.75, 0.75, 0.2194], ["As", 0.1142, 0.375, 0.1828], ["As", 0.3858, 0.125, 0.1828], ["As", 0.1142, 0.875, 0.1828], ["As", 0.3858, 0.625, 0.1828], ["As", 0.6142, 0.375, 0.1828], ["As", 0.8858, 0.125, 0.1828], ["As", 0.6142, 0.875, 0.1828], ["As", 0.8858, 0.625, 0.1828], ["Al", 0.0, 0.25, 0.1462], ["In", 0.25, 0.0, 0.1462], ["Al", 0.0, 0.75, 0.1462], ["In", 0.25, 0.5, 0.1462], ["Al", 0.5, 0.25, 0.1462], ["In", 0.75, 0.0, 0.1462], ["Al", 0.5, 0.75, 0.1462], ["In", 0.75, 0.5, 0.1462], ["As", 0.1142, 0.125, 0.1097], ["As", 0.3858, 0.375, 0.1097], ["As", 0.1142, 0.625, 0.1097], ["As", 0.3858, 0.875, 0.1097], ["As", 0.6142, 0.125, 0.1097], ["As", 0.8858, 0.375, 0.1097], ["As", 0.6142, 0.625, 0.1097], ["As", 0.8858, 0.875, 0.1097], ["Al", 0.9986, 0.9999, 0.0722], ["In", 0.2472, 0.252, 0.0735], ["Al", 0.0028, 0.4985, 0.0734], ["In", 0.2482, 0.7514, 0.0723], ["Al", 0.4953, 0.0022, 0.0734], ["In", 0.7527, 0.2486, 0.0728], ["Al", 0.4999, 0.4993, 0.0735], ["In", 0.7467, 0.7536, 0.0716], ["As", 0.1134, 0.3767, 0.0358], ["As", 0.3791, 0.1232, 0.0379], ["As", 0.1137, 0.8763, 0.0337], ["As", 0.3865, 0.6258, 0.0362], ["As", 0.6107, 0.3689, 0.0378], ["As", 0.8896, 0.1291, 0.0339], ["As", 0.6006, 0.8787, 0.0351], ["As", 0.8915, 0.6225, 0.0365], ["Al", 0.0254, 0.2382, 0.9965], ["In", 0.2306, 0.0275, 0.9987], ["Al", 0.969, 0.7729, 0.9999], ["In", 0.2762, 0.4759, 0.0018], ["Al", 0.4837, 0.2526, 0.0006], ["In", 0.7477, 0.9962, 0.0018], ["Al", 0.5167, 0.7285, 0.9975], ["In", 0.7326, 0.5133, 0.0055], ["O", 0.1707, 0.2254, 0.8833], ["O", 0.0931, 0.0321, 0.3969], ["O", 0.8493, 0.2472, 0.8892], ["O", 0.4528, 0.7611, 0.9603], ["Ba", 0.9309, 0.5334, 0.645], ["Ba", 0.4942, 0.9796, 0.9416], ["Ba", 0.7565, 0.8323, 0.6109], ["Ba", 0.7507, 0.4889, 0.4213], ["O", 0.6826, 0.1119, 0.557], ["O", 0.8324, 0.9235, 0.4855], ["O", 0.1169, 0.3943, 0.4701], ["Ba", 0.507, 0.6946, 0.5813], ["Ba", 0.5197, 0.7578, 0.413], ["O", 0.9538, 0.162, 0.4678], ["O", 0.8875, 0.0064, 0.6368], ["Ba", 0.9988, 0.7736, 0.7312], ["Ba", 0.2479, 0.3268, 0.7579], ["Ba", 0.3331, 0.1405, 0.8359], ["O", 0.6087, 0.1304, 0.4749], ["O", 0.6282, 0.3579, 0.8962], ["Hf", 0.7736, 0.387, 0.8746], ["O", 0.2141, 0.3909, 0.5544], ["O", 0.5386, 0.2087, 0.8078], ["O", 0.7437, 0.4975, 0.4913], ["O", 0.8641, 0.7183, 0.8334], ["Ba", 0.159, 0.2624, 0.6721], ["O", 0.1358, 0.1609, 0.9786], ["O", 0.863, 0.8675, 0.9905], ["O", 0.936, 0.3721, 0.7715], ["Hf", 0.8564, 0.8583, 0.9376], ["Ba", 0.6535, 0.1371, 0.8585], ["O", 0.1903, 0.823, 0.7081], ["O", 0.2405, 0.0263, 0.4635], ["O", 0.8165, 0.3994, 0.6935], ["O", 0.694, 0.9701, 0.8196], ["O", 0.8868, 0.3834, 0.5973], ["Ba", 0.6521, 0.5444, 0.7057], ["O", 0.2611, 0.1972, 0.4098], ["O", 0.3849, 0.3837, 0.3811], ["Ba", 0.2678, 0.4635, 0.4297], ["O", 0.489, 0.0142, 0.878], ["Hf", 0.9528, 0.4144, 0.7239], ["Ba", 0.813, 0.5488, 0.7922], ["O", 0.3322, 0.6751, 0.6269], ["O", 0.1382, 0.6206, 0.3863], ["O", 0.5562, 0.4718, 0.5668], ["Hf", 0.0542, 0.385, 0.5767], ["Ba", 0.5905, 0.5625, 0.9308], ["O", 0.3051, 0.3715, 0.8186], ["O", 0.7501, 0.3574, 0.8283], ["O", 0.1108, 0.4491, 0.7074], ["O", 0.7625, 0.7413, 0.9148], ["O", 0.6209, 0.1134, 0.3834], ["Ba", 0.3481, 0.4233, 0.6019], ["O", 0.1521, 0.1774, 0.7936], ["Ba", 0.7768, 0.0663, 0.4378], ["Hf", 0.8104, 0.654, 0.8745], ["Ba", 0.8466, 0.1632, 0.5919], ["O", 0.9621, 0.4756, 0.4049], ["O", 0.3386, 0.2205, 0.6299], ["O", 0.5485, 0.8798, 0.6183], ["O", 0.0327, 0.2272, 0.5574], ["O", 0.8964, 0.514, 0.8846], ["Ba", 0.5129, 0.8626, 0.8402], ["O", 0.7884, 0.275, 0.4113], ["Ba", 0.2625, 0.2959, 0.9362], ["O", 0.2939, 0.1706, 0.7191], ["Ba", 0.7501, 0.7237, 0.4825], ["Ba", 0.376, 0.8677, 0.6512], ["Ba", 0.1077, 0.3446, 0.8376], ["O", 0.656, 0.2057, 0.6354], ["Ba", 0.2145, 0.624, 0.6786], ["O", 0.0012, 0.9288, 0.7715], ["O", 0.2231, 0.9258, 0.6102], ["O", 0.6977, 0.7536, 0.5491], ["Ba", 0.7863, 0.5531, 0.5576], ["Ba", 0.1668, 0.5636, 0.5115], ["O", 0.9878, 0.2375, 0.7131], ["Ba", 0.0217, 0.2586, 0.4158], ["Ba", 0.0691, 0.9209, 0.6542], ["O", 0.523, 0.7476, 0.4737], ["O", 0.9567, 0.2931, 0.9626], ["O", 0.2799, 0.9593, 0.9546], ["Ba", 0.181, 0.7285, 0.5875], ["O", 0.9945, 0.7419, 0.9576], ["O", 0.8981, 0.9037, 0.3876], ["O", 0.6446, 0.149, 0.7234], ["Ba", 0.0176, 0.9962, 0.4985], ["Ba", 0.2322, 0.9874, 0.7545], ["O", 0.9388, 0.9263, 0.9014], ["O", 0.517, 0.4354, 0.6735], ["Ba", 0.494, 0.2218, 0.4309], ["Ba", 0.4806, 0.2311, 0.6829], ["Ba", 0.0406, 0.7692, 0.4291], ["O", 0.1254, 0.4145, 0.6214], ["O", 0.7489, 0.9904, 0.9483], ["Ba", 0.2499, 0.2496, 0.5012], ["O", 0.0556, 0.7136, 0.6454], ["Ba", 0.5262, 0.0894, 0.6001], ["Ba", 0.7985, 0.1638, 0.68], ["O", 0.7418, 0.7241, 0.4166], ["O", 0.3967, 0.1524, 0.5461], ["Ba", 0.7377, 0.251, 0.95], ["O", 0.2511, 0.8381, 0.4101], ["Ba", 0.6444, 0.9614, 0.5165], ["O", 0.7508, 0.6223, 0.6251], ["O", 0.6756, 0.5721, 0.8635], ["Ba", 0.0146, 0.129, 0.9155], ["O", 0.3862, 0.9594, 0.7992], ["O", 0.626, 0.6383, 0.9892], ["O", 0.6206, 0.4865, 0.7666], ["Ba", 0.6998, 0.2941, 0.7663], ["Ba", 0.6543, 0.416, 0.6235], ["Ba", 0.5678, 0.2609, 0.5242], ["O", 0.1213, 0.7677, 0.4846], ["Ba", 0.2319, 0.1275, 0.5834], ["Ba", 0.924, 0.3467, 0.4962], ["O", 0.0056, 0.519, 0.5493], ["Ba", 0.9688, 0.1466, 0.7679], ["Hf", 0.2533, 0.0191, 0.4159], ["O", 0.3987, 0.3813, 0.4756], ["Ba", 0.3259, 0.8371, 0.4913], ["Ba", 0.5128, 0.4213, 0.8229], ["Ba", 0.9772, 0.5064, 0.9489], ["O", 0.3926, 0.3539, 0.9843], ["Ba", 0.9012, 0.9207, 0.8289], ["Ba", 0.565, 0.0315, 0.7695], ["O", 0.7607, 0.4682, 0.9563], ["O", 0.4222, 0.0033, 0.4009], ["O", 0.2067, 0.5075, 0.9551], ["O", 0.8994, 0.5797, 0.7343], ["O", 0.3385, 0.6836, 0.5388], ["O", 0.5515, 0.1689, 0.972], ["Ba", 0.5068, 0.5476, 0.5035], ["O", 0.54, 0.5447, 0.4034], ["Ba", 0.2374, 0.753, 0.9557]]}, "structure_after_r2scan": {"lattice_angstrom": [[11.771, 0.0, 0.0], [0.0, 11.771, 0.0], [0.0, 0.0, 40.244]], "sites_fractional": [["Al", 0.9915, 0.9821, 0.3655], ["In", 0.2737, 0.2568, 0.3601], ["Al", 0.0224, 0.5275, 0.3699], ["In", 0.2326, 0.7438, 0.3657], ["Al", 0.5063, 0.0268, 0.3661], ["In", 0.7297, 0.2295, 0.3651], ["Al", 0.4776, 0.4812, 0.3678], ["In", 0.7776, 0.7776, 0.3688], ["As", 0.1117, 0.3758, 0.3318], ["As", 0.3924, 0.1248, 0.324], ["As", 0.1108, 0.8715, 0.3269], ["As", 0.3866, 0.6305, 0.3314], ["As", 0.6136, 0.3773, 0.3301], ["As", 0.8905, 0.1281, 0.3308], ["As", 0.6114, 0.8736, 0.3331], ["As", 0.8906, 0.6322, 0.3311], ["Al", 0.001, 0.2521, 0.2932], ["In", 0.2482, 0.9979, 0.2918], ["Al", 0.9981, 0.7481, 0.2914], ["In", 0.2499, 0.5011, 0.2942], ["Al", 0.5056, 0.2556, 0.2912], ["In", 0.7497, 0.9996, 0.2947], ["Al", 0.5017, 0.7515, 0.2937], ["In", 0.7534, 0.5035, 0.2944], ["As", 0.1142, 0.125, 0.2559], ["As", 0.3858, 0.375, 0.2559], ["As", 0.1142, 0.625, 0.2559], ["As", 0.3858, 0.875, 0.2559], ["As", 0.6142, 0.125, 0.2559], ["As", 0.8858, 0.375, 0.2559], ["As", 0.6142, 0.625, 0.2559], ["As", 0.8858, 0.875, 0.2559], ["Al", 0.0, 0.0, 0.2194], ["In", 0.25, 0.25, 0.2194], ["Al", 0.0, 0.5, 0.2194], ["In", 0.25, 0.75, 0.2194], ["Al", 0.5, 0.0, 0.2194], ["In", 0.75, 0.25, 0.2194], ["Al", 0.5, 0.5, 0.2194], ["In", 0.75, 0.75, 0.2194], ["As", 0.1142, 0.375, 0.1828], ["As", 0.3858, 0.125, 0.1828], ["As", 0.1142, 0.875, 0.1828], ["As", 0.3858, 0.625, 0.1828], ["As", 0.6142, 0.375, 0.1828], ["As", 0.8858, 0.125, 0.1828], ["As", 0.6142, 0.875, 0.1828], ["As", 0.8858, 0.625, 0.1828], ["Al", 0.0, 0.25, 0.1462], ["In", 0.25, 0.0, 0.1462], ["Al", 0.0, 0.75, 0.1462], ["In", 0.25, 0.5, 0.1462], ["Al", 0.5, 0.25, 0.1462], ["In", 0.75, 0.0, 0.1462], ["Al", 0.5, 0.75, 0.1462], ["In", 0.75, 0.5, 0.1462], ["As", 0.1142, 0.125, 0.1097], ["As", 0.3858, 0.375, 0.1097], ["As", 0.1142, 0.625, 0.1097], ["As", 0.3858, 0.875, 0.1097], ["As", 0.6142, 0.125, 0.1097], ["As", 0.8858, 0.375, 0.1097], ["As", 0.6142, 0.625, 0.1097], ["As", 0.8858, 0.875, 0.1097], ["Al", 0.0013, 0.9988, 0.0725], ["In", 0.247, 0.2539, 0.0737], ["Al", 0.0023, 0.4983, 0.0728], ["In", 0.2511, 0.7488, 0.0723], ["Al", 0.4951, 0.0026, 0.0732], ["In", 0.75, 0.2515, 0.0728], ["Al", 0.501, 0.498, 0.0726], ["In", 0.7472, 0.7509, 0.0712], ["As", 0.1192, 0.3812, 0.0358], ["As", 0.3824, 0.1299, 0.0381], ["As", 0.1176, 0.8749, 0.0338], ["As", 0.3859, 0.6208, 0.0363], ["As", 0.6119, 0.3707, 0.0346], ["As", 0.8945, 0.1333, 0.0364], ["As", 0.5985, 0.8751, 0.0351], ["As", 0.8878, 0.618, 0.0347], ["Al", 0.0295, 0.2419, 0.9984], ["In", 0.2338, 0.0305, 0.0001], ["Al", 0.972, 0.7707, 0.0007], ["In", 0.271, 0.4836, 0.9972], ["Al", 0.474, 0.2626, 0.9983], ["In", 0.7561, 0.9943, 0.0068], ["Al", 0.5101, 0.7245, 0.9971], ["In", 0.7322, 0.5146, 0.9987], ["O", 0.177, 0.2249, 0.8852], ["O", 0.0857, 0.0254, 0.3961], ["O", 0.8285, 0.256, 0.8984], ["O", 0.4418, 0.7611, 0.9608], ["Ba", 0.9243, 0.5129, 0.6437], ["Ba", 0.5177, 0.9676, 0.9444], ["Ba", 0.7357, 0.8217, 0.6104], ["Ba", 0.7403, 0.4867, 0.4203], ["O", 0.6628, 0.1107, 0.5559], ["O", 0.8138, 0.9187, 0.4858], ["O", 0.1009, 0.3841, 0.4672], ["Ba", 0.4842, 0.6892, 0.5777], ["Ba", 0.5153, 0.7577, 0.413], ["O", 0.9398, 0.1498, 0.4663], ["O", 0.8691, 0.9936, 0.6374], ["Ba", 0.0445, 0.7433, 0.7468], ["Ba", 0.26, 0.3295, 0.7596], ["Ba", 0.3412, 0.1439, 0.8364], ["O", 0.5911, 0.1203, 0.4747], ["O", 0.5974, 0.3597, 0.8943], ["Hf", 0.7578, 0.4002, 0.8844], ["O", 0.1854, 0.3871, 0.5486], ["O", 0.5445, 0.2106, 0.8108], ["O", 0.7212, 0.4861, 0.4885], ["O", 0.8538, 0.7223, 0.8396], ["Ba", 0.1654, 0.2556, 0.6742], ["O", 0.1314, 0.1566, 0.9793], ["O", 0.8662, 0.8676, 0.9938], ["O", 0.9442, 0.3617, 0.7754], ["Hf", 0.8642, 0.8722, 0.9405], ["Ba", 0.6548, 0.1458, 0.8634], ["O", 0.1908, 0.8095, 0.7068], ["O", 0.236, 0.0223, 0.4626], ["O", 0.8261, 0.4003, 0.6967], ["O", 0.6981, 0.9753, 0.8243], ["O", 0.8696, 0.3709, 0.5952], ["Ba", 0.6646, 0.5392, 0.7132], ["O", 0.2531, 0.1917, 0.4083], ["O", 0.3791, 0.3806, 0.3799], ["Ba", 0.254, 0.4548, 0.4284], ["O", 0.4862, 0.022, 0.8826], ["Hf", 0.9608, 0.4098, 0.7277], ["Ba", 0.8281, 0.5424, 0.7997], ["O", 0.326, 0.6765, 0.6243], ["O", 0.1294, 0.6158, 0.3858], ["O", 0.5385, 0.4636, 0.5656], ["Hf", 0.0312, 0.364, 0.5729], ["Ba", 0.5474, 0.5467, 0.931], ["O", 0.3096, 0.3794, 0.8204], ["O", 0.7555, 0.3691, 0.8372], ["O", 0.1176, 0.4461, 0.7105], ["O", 0.7599, 0.7687, 0.9174], ["O", 0.6137, 0.1085, 0.3825], ["Ba", 0.3368, 0.3817, 0.5901], ["O", 0.1659, 0.176, 0.7947], ["Ba", 0.763, 0.0564, 0.4378], ["Hf", 0.8007, 0.662, 0.8811], ["Ba", 0.8255, 0.1527, 0.5933], ["O", 0.9511, 0.4669, 0.4019], ["O", 0.3324, 0.1952, 0.6335], ["O", 0.5274, 0.8789, 0.6132], ["O", 0.0132, 0.207, 0.5546], ["O", 0.8921, 0.5244, 0.8891], ["Ba", 0.5208, 0.8668, 0.8448], ["O", 0.7752, 0.2702, 0.4126], ["Ba", 0.3176, 0.2049, 0.9327], ["O", 0.3019, 0.166, 0.7226], ["Ba", 0.7423, 0.7157, 0.4843], ["Ba", 0.3587, 0.8699, 0.6489], ["Ba", 0.1159, 0.3459, 0.8391], ["O", 0.6492, 0.2097, 0.6375], ["Ba", 0.2201, 0.6113, 0.6761], ["O", 0.0179, 0.9224, 0.7776], ["O", 0.1931, 0.9168, 0.6108], ["O", 0.6864, 0.7453, 0.5483], ["Ba", 0.764, 0.5381, 0.5587], ["Ba", 0.1378, 0.5565, 0.5092], ["O", 0.9924, 0.2341, 0.7155], ["Ba", 0.011, 0.2515, 0.4156], ["Ba", 0.0431, 0.8899, 0.6567], ["O", 0.5142, 0.7423, 0.4733], ["O", 0.9518, 0.3019, 0.9671], ["O", 0.298, 0.9898, 0.9542], ["Ba", 0.1669, 0.7184, 0.5866], ["O", 0.9938, 0.7498, 0.9577], ["O", 0.8873, 0.9042, 0.3853], ["O", 0.6567, 0.1513, 0.7276], ["Ba", 0.9986, 0.9909, 0.5003], ["Ba", 0.2427, 0.9902, 0.7565], ["O", 0.9498, 0.941, 0.9051], ["O", 0.52, 0.4312, 0.6832], ["Ba", 0.4849, 0.22, 0.4303], ["Ba", 0.485, 0.2243, 0.6873], ["Ba", 0.0215, 0.7698, 0.427], ["O", 0.1112, 0.3691, 0.617], ["O", 0.7585, 0.006, 0.9532], ["Ba", 0.2337, 0.2425, 0.5], ["O", 0.0558, 0.6853, 0.6415], ["Ba", 0.5124, 0.0951, 0.6017], ["Ba", 0.8005, 0.1678, 0.6816], ["O", 0.7391, 0.7229, 0.416], ["O", 0.3748, 0.1901, 0.5531], ["Ba", 0.7368, 0.2445, 0.9571], ["O", 0.2437, 0.8316, 0.4114], ["Ba", 0.6259, 0.9537, 0.5169], ["O", 0.7438, 0.6101, 0.624], ["O", 0.6627, 0.5805, 0.8732], ["Ba", 0.0104, 0.1506, 0.9181], ["O", 0.3973, 0.9584, 0.8018], ["O", 0.6174, 0.6351, 0.9858], ["O", 0.637, 0.4884, 0.7739], ["Ba", 0.7085, 0.2919, 0.7735], ["Ba", 0.6268, 0.4226, 0.6277], ["Ba", 0.5585, 0.2612, 0.5233], ["O", 0.0934, 0.7679, 0.4832], ["Ba", 0.2054, 0.1167, 0.5875], ["Ba", 0.9, 0.3377, 0.4938], ["O", 0.9739, 0.4931, 0.5433], ["Ba", 0.9804, 0.1394, 0.7697], ["Hf", 0.2457, 0.0141, 0.4151], ["O", 0.3867, 0.3716, 0.4733], ["Ba", 0.3036, 0.8231, 0.4871], ["Ba", 0.5186, 0.4273, 0.8292], ["Ba", 0.9872, 0.5087, 0.9491], ["O", 0.3828, 0.3598, 0.9791], ["Ba", 0.9058, 0.9216, 0.8338], ["Ba", 0.5765, 0.0307, 0.7732], ["O", 0.746, 0.4663, 0.948], ["O", 0.4123, 0.9967, 0.3983], ["O", 0.2011, 0.5588, 0.9562], ["O", 0.9096, 0.5731, 0.7409], ["O", 0.3178, 0.6728, 0.5343], ["O", 0.5289, 0.1767, 0.9676], ["Ba", 0.4923, 0.5409, 0.5006], ["O", 0.5319, 0.5445, 0.4026], ["Ba", 0.2273, 0.775, 0.9508]]}, "definitions": "The barrier for holes is the channel's valence edge less the insulator's, and that for electrons is the insulator's conduction edge less the channel's. By our own rule, the glass's valence edge passes over one filled level for every 20 anions, which in oxides usually puts it 0.2 to 0.7 eV under the highest, and with nitrogen can put it further. Its conduction edge passes over up to as many empty levels that are spread over fewer than ten atoms.", "run_times": ["r²SCAN and HSE06 on the channel's crystal in our DFT code (8 atoms): 322 s on 16 vCPUs (Intel Xeon).", "melt, quench and vibrations of the glass with PET-MAD, 6 runs (90 atoms): 1,474 to 1,768 s each on 4 vCPUs (AMD EPYC).", "r²SCAN relaxation of the glass in our DFT code, 6 runs (90 atoms): 145 to 684 s each on 16 vCPUs (AMD EPYC).", "levels of the glass in our DFT code, once with HSE06 and twice with dielectric-dependent PBE0, 6 runs (90 atoms): 370 to 619 s each on 16 vCPUs (AMD EPYC, Intel Xeon).", "melt and quench of the insulator on the channel with PET-MAD, 10 runs (224 atoms): 438 to 1,034 s each on 16 vCPUs (AMD EPYC, Intel Xeon).", "r²SCAN relaxation of the stack in our DFT code, 10 runs (224 atoms): 404 to 676 s each on 16 vCPUs (AMD EPYC, Intel Xeon)."]}